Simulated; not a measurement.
{"formula": "C12H8N4O14Pr2", "space_group": "C2/c", "property": "electric field gradients and quadrupole couplings", "method": {"name": "r²SCAN+rVV10", "program": "our DFT code", "known_error": "In our tests on 74 crystals, 83 quadrupole couplings of various elements lay typically 10% from the measured ones, and within 25% four times in five, though small ones can be far off."}, "notes": ["The gradients are for atoms at rest. Vzz is the tensor's principal value of largest size. A coupling is the size of eQVzz/h, for the isotope's tabulated quadrupole moment Q (Stone, IAEA, INDC(NDS)-0833, 2021). A site's number counts its element's sites in the structure's order.", "Our tests had no ²H, and no ¹⁴N in a molecule. Where water or a CH₃, NH₃ or NH₄ group turns, a measured coupling is an average, and can be far smaller.", "Any hyperfine field from the 4f moments of Pr is left out.", "The remaining notes are on the crystal's structure and ground state.", "Pr is calculated as trivalent, with its 4f electrons held in the core, so their moment and levels are left out. Its PAW file is pslibrary's, regenerated with an added f projector that was set by agreement with VASP.", "Pr's filled 4f level can really lie above the anions' bands, and narrow the gap greatly.", "The gap in r²SCAN+rVV10 is usually too narrow, unless a real 4f level lies inside it."], "caution": "Some of these results are doubtful; see the notes after them.", "values": {"sites": {"Pr": {"Vzz_1e21_V_per_m2": null}, "C1": {"Vzz_1e21_V_per_m2": 3.76, "asymmetry": 0.25}, "C2": {"Vzz_1e21_V_per_m2": -2.3, "asymmetry": 0.34}, "C3": {"Vzz_1e21_V_per_m2": -1.94, "asymmetry": 0.47}, "C4": {"Vzz_1e21_V_per_m2": -1.47, "asymmetry": 0.25}, "C5": {"Vzz_1e21_V_per_m2": 3.34, "asymmetry": 0.18}, "C6": {"Vzz_1e21_V_per_m2": 3.59, "asymmetry": 0.29}, "O1": {"Vzz_1e21_V_per_m2": -12.9, "asymmetry": 0.39, "isotope": "17O", "quadrupole_coupling_size_MHz": 7.96, "highest_NQR_line_MHz": 2.32}, "O2": {"Vzz_1e21_V_per_m2": -11.9, "asymmetry": 0.56, "isotope": "17O", "quadrupole_coupling_size_MHz": 7.35, "highest_NQR_line_MHz": 2.09}, "O3": {"Vzz_1e21_V_per_m2": -13.4, "asymmetry": 0.62, "isotope": "17O", "quadrupole_coupling_size_MHz": 8.29, "highest_NQR_line_MHz": 2.34}, "O4": {"Vzz_1e21_V_per_m2": -11.1, "asymmetry": 0.85, "isotope": "17O", "quadrupole_coupling_size_MHz": 6.86, "highest_NQR_line_MHz": 1.86}, "O5": {"Vzz_1e21_V_per_m2": -12.2, "asymmetry": 0.73, "isotope": "17O", "quadrupole_coupling_size_MHz": 7.56, "highest_NQR_line_MHz": 2.09}, "O6": {"Vzz_1e21_V_per_m2": -13.7, "asymmetry": 0.5, "isotope": "17O", "quadrupole_coupling_size_MHz": 8.47, "highest_NQR_line_MHz": 2.43}, "O7": {"Vzz_1e21_V_per_m2": -12.6, "asymmetry": 0.79, "isotope": "17O", "quadrupole_coupling_size_MHz": 7.8, "highest_NQR_line_MHz": 2.14}, "N1": {"Vzz_1e21_V_per_m2": -3.19, "asymmetry": 0.78, "Vzz_axis": "at 89° to the line to its nearest atom, an H", "isotope": "14N", "quadrupole_coupling_size_MHz": 1.57, "highest_NQR_line_MHz": 1.49}, "N2": {"Vzz_1e21_V_per_m2": -6.7, "asymmetry": 0.19, "Vzz_axis": "at 51° to its shortest bond (to C)", "isotope": "14N", "quadrupole_coupling_size_MHz": 3.31, "highest_NQR_line_MHz": 2.64}, "H1": {"Vzz_1e21_V_per_m2": 2.8, "asymmetry": 0.09, "isotope": "2H", "quadrupole_coupling_size_MHz": 0.193, "highest_NQR_line_MHz": 0.149}, "H2": {"Vzz_1e21_V_per_m2": 2.78, "asymmetry": 0.14, "isotope": "2H", "quadrupole_coupling_size_MHz": 0.192, "highest_NQR_line_MHz": 0.151}, "H3": {"Vzz_1e21_V_per_m2": 3.59, "asymmetry": 0.11, "isotope": "2H", "quadrupole_coupling_size_MHz": 0.248, "highest_NQR_line_MHz": 0.193}, "H4": {"Vzz_1e21_V_per_m2": 3.15, "asymmetry": 0.12, "isotope": "2H", "quadrupole_coupling_size_MHz": 0.218, "highest_NQR_line_MHz": 0.17}}}, "structure": {"cell": {"a": 21.189, "b": 6.823, "c": 13.26, "beta": 103.52}, "sites": [["Pr", "8f", 0.1497, 0.0681, 0.1184], ["C", "8f", 0.0035, 0.0729, 0.9564], ["C", "8f", 0.0899, 0.47, 0.2669], ["C", "8f", 0.133, 0.3845, 0.4284], ["C", "8f", 0.1388, 0.2331, 0.3612], ["C", "8f", 0.1575, 0.4212, 0.5408], ["C", "8f", 0.1699, 0.038, 0.3784], ["O", "8f", 0.046, 0.1098, 0.613], ["O", "8f", 0.0594, 0.1424, 0.9639], ["O", "8f", 0.1587, 0.4037, 0.0699], ["O", "8f", 0.1705, 0.0585, 0.7966], ["O", "8f", 0.1761, 0.2803, 0.6021], ["O", "8f", 0.1936, 0.026, 0.9673], ["O", "8f", 0.2348, 0.3899, 0.8026], ["N", "8f", 0.1014, 0.469, 0.8658], ["N", "8f", 0.112, 0.29, 0.2609], ["H", "8f", 0.0666, 0.4382, 0.7025], ["H", "8f", 0.0877, 0.3378, 0.8923], ["H", "8f", 0.2179, 0.3937, 0.7273], ["H", "8f", 0.2128, 0.2717, 0.8207]], "relaxed_in": "r²SCAN+rVV10", "starting_structure": "a measured one from the Crystallography Open Database"}, "ground_state": {"method": "r²SCAN+rVV10", "program": "our DFT code", "energy_above_hull_meV_per_atom": 118, "magnetic_order_without_4f_moments": "none"}, "notes_on_the_results": {"notes": ["In 10²¹ V/m², Vzz comes out as −5.63 (asymmetry 0.54) at Pr. That isn't given as a value, since the 4f electrons are frozen as a round shell, which leaves out their own gradient.", "By Löwdin's projections, N1's p orbital along the axis of Vzz holds 1.45 electrons, and the two across it 1.25 each on average; N2's p orbital along the axis of Vzz holds 1.53 electrons, and the two across it 1.20 each on average. These counts move charge from anions to cations, so they compare only between sites with like neighbours, and to about 0.03 electron. In our tests such counts followed large changes of a gradient, but not always those of about 10%.", "Where the asymmetry is near 1, Vzz's sign and axis say little."]}, "run_times": {"this_property": ["Our DFT code, r²SCAN+rVV10 single point with electric field gradients (80 atoms, 48 k-points): 54 s on 16 vCPUs (AMD EPYC).", "Our DFT code, r²SCAN+rVV10 single point (80 atoms, 48 k-points): 90 s on 16 vCPUs (AMD EPYC).", "Together these used 38 vCPU-minutes."]}}